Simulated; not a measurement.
{"formula": "SrRhSb", "space_group": "P2_1/c", "property": "surface energy and work function", "of": {"face": "(0 0 1)", "termination": "Sb, with Sr at 0.16 Å beneath it as cut"}, "method": {"name": "r²SCAN+rVV10 on a slab", "program": "dft", "known_error": "In our r²SCAN tests, work functions were 0.2 eV too low on average and up to 0.7 (37 faces of 16 crystals), and five elements' mean surface energies within 21% of measurement; compounds' are untested."}, "notes": ["The surface stress is rough: in our test on one face of a metal, it went from 0.8 to 1.9 N/m with the mesh and the thickness.", "The cut breaks 13.7 Sr–Sb (3.50 to 3.56 Å), 9.1 Sr–Rh (3.03 to 3.36 Å), 4.6 Rh–Sb (2.56 Å), 2.3 Rh–Rh (2.85 Å) and 2.3 Sr–Sr (3.77 Å) bonds per nm², for the two new faces together.", "The slab is bare and stoichiometric. A learned potential (PET-OMat) chose its cut and starting positions, from which r²SCAN+rVV10 relaxed it. A reconstruction may have been missed, and no other thickness was tried.", "The values leave out spin–orbit coupling."], "caution": "Some of these results are doubtful; see the notes after them.", "structure": {"cell": {"a": 6.576, "b": 6.659, "c": 8.26, "beta": 121.79}, "sites": [["Sr", "4e", 0.2089, 0.1382, 0.4084], ["Rh", "4e", 0.3748, 0.5975, 0.3194], ["Sb", "4e", 0.2593, 0.6336, 0.569]], "relaxed_in": "r²SCAN+rVV10", "starting_structure": "a calculated one from the Alexandria database", "slab": {"atoms": 24, "thickness_A": 14.0, "surface_cell": {"a": 6.58, "b": 6.66, "gamma": 90.0}}}, "values": {"surface_energy_J_per_m2": 1.2, "work_function_eV": 3.76, "tensile_surface_stress_averaged_over_directions_N_per_m": 1.3, "outer_atoms_move_out_from_slab_middle_A": {"Sb": 0.41}}, "ground_state": {"method": "r²SCAN+rVV10", "program": "dft", "energy_above_hull_meV_per_atom": 4, "magnetic_order": "none"}, "notes_on_the_results": {"notes": ["Relaxing moves Rh atoms by up to 1.1 Å, so the values are of a face that has rearranged, and may no longer end as it was cut.", "Another cut of this face gives 1.21 J/m²."]}, "run_times": {"this_property": ["The learned potential PET-OMat, first guess at the structure, which DFT may not use (12 atoms): 10 s on 4 vCPUs (Intel Xeon).", "The learned potential PET-OMat, screening and relaxations of candidate slabs, 3 runs (at most 112 atoms): from 50 s (1 face) to 5.8 min (15 faces) on 16 vCPUs (AMD EPYC), summing to 8.1 min.", "r²SCAN+rVV10 relaxation in a fixed cell, 4 runs (cell with vacuum): from 30 s (24 atoms, 30 k-points, 5 steps) to 3.5 min (48 atoms, 18 k-points, 6 steps) on 16 vCPUs, summing to 7.2 min.", "r²SCAN+rVV10 single point, 6 runs: from 43 s (24 atoms, 81 k-points, cell with vacuum) to 3.4 min (48 atoms, 36 k-points, cell with vacuum) on 16 vCPUs, summing to 8.6 min.", "r²SCAN+rVV10 single point (12 atoms, 756 k-points): 2.4 min on 4 vCPUs (Intel Xeon 6975P-C).", "Together these used 6.5 vCPU-hours.", "These runs were for 4 cuts of its faces together."]}}